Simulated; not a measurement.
{"formula": "YbAgGe", "space_group": "P-62m", "property": "relaxed structure and ground state", "method": {"name": "SCAN", "program": "VASP 6.6.1", "in_general": "The crystal is relaxed with density functional theory in VASP, a plane-wave PAW code, using SCAN, a meta-GGA functional, with spin. DFT starts from a learned potential's guess (PET-MAD or PET-OMat) where that lies near the starting structure, and from the starting structure too where the guess goes far. A few collinear magnetic orders are tried wherever a moment survives, and the relaxation keeps the starting symmetry unless such an order lowers it. All this is at 0 K, for perfectly ordered crystals, without zero-point energy, spin–orbit coupling, a Hubbard U or long-range dispersion forces. VASP gives the energies, forces and stresses, and our own optimiser moves the atoms and the cell, with the stress corrected for the finite cutoff."}, "notes": ["Yb's 4f electrons are in the valence. Functionals often place such levels poorly, and we haven't tested SCAN on them."], "structure": {"cell": {"a": 6.988, "c": 4.246}, "sites": [["Yb", "3f", 0.4228, 0, 0], ["Ag", "3g", 0.7538, 0, 0.5], ["Ge", "1a", 0, 0, 0], ["Ge", "2d", "1/3", "2/3", 0.5]], "relaxed_in": "SCAN", "starting_structure": "a measured one from the Crystallography Open Database", "before_relaxation": {"space_group": "P-62m", "cell": {"a": 7.052, "c": 4.139}, "sites": [["Yb", "3f", 0.4184, 0, 0], ["Ag", "3g", 0.7499, 0, 0.5], ["Ge", "1a", 0, 0, 0], ["Ge", "2d", "1/3", "2/3", 0.5]]}}, "values": {"volume_Å3_per_atom": 19.95, "density_g_per_cm3": 9.81, "formation_energy_eV_per_atom": -0.584, "band_gap_eV": 0.0, "magnetic_order": "none"}, "measured": ["Measured at an unlisted temperature: a = 7.052 Å and c = 4.139 Å (Zeitschrift für Kristallographie 212, 58, 1997; COD 8103393). The relaxed volume is 0.7% larger. In the measured cell, the relaxed fractional coordinates put every atom within 0.04 Å of its measured place."], "notes_on_the_results": {"notes": ["Relaxed YbAgGe: space group P-62m, 9 atoms in the primitive cell, 19.95 Å³ per atom, 9.81 g/cm³", "Neighbours: Yb has 5 Ge (1 at 2.95 and 4 at 2.98 Å), 6 Ag (2 at 3.14 and 4 at 3.33 Å) and 4 Yb at 3.62 Å. Ag has 4 Ge (2 at 2.69 and 2 at 2.73 Å), 2 Ag at 2.98 Å and 6 Yb (2 at 3.14 and 4 at 3.33 Å). Ge1 has 6 Ag at 2.73 Å and 3 Yb at 2.95 Å. Ge2 has 3 Ag at 2.69 Å and 6 Yb at 2.98 Å.", "Formation energy: −0.584 eV per atom, from fcc Yb (space group Fm-3m), fcc Ag (space group Fm-3m) and Ge (space group Fd-3m).", "Magnetism: no moments. No lower state came from starting with parallel spins.", "Band gap (SCAN): none, so it is a metal. The density of states at the Fermi level, averaged over about 0.1 eV, is 1.14 per eV per atom."]}, "run_times": {"this_calculation": ["VASP, SCAN single point, 3 runs (9 atoms, light settings): from 11 min (45 k-points, spin-polarised) to 38 min (200 k-points, spin-polarised) on 4 vCPUs (AMD EPYC), summing to 74 min.", "VASP, SCAN single point (9 atoms, 360 k-points): 11 min on 16 vCPUs (AMD EPYC).", "The learned potential PET-OMat, finite-difference Hessian to precondition DFT's relaxation, 2 runs (9 atoms): 11 to 14 s each on 4 vCPUs.", "VASP, SCAN relaxation, 2 runs (9 atoms): 2.4 h (112 k-points, 21 steps) and 2.4 h (360 k-points, 14 steps) on 16 vCPUs.", "VASP, SCAN single point with band energies (9 atoms, 324 k-points, bands at 88 k-points): 17 min on 16 vCPUs (AMD EPYC).", "Together these used 88 vCPU-hours."]}}